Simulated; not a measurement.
{"case": "Zr in place of Ni at the interface of NiSi₂(111) on Si(111), type A", "method": "The results below are calculated by density functional theory, and not measured. Each follows the name of its functional. The learned potential PET-MAD relaxed 97 starting structures. From its lowest and undistorted sites, r²SCAN in our DFT code (PAW, 500 eV, Gaussian smearing of 0.1 eV) relaxed 14 to 0.02 eV/Å on a shifted 3×3 k-mesh, and gave the listed sites' values on 6×6. The slab has a dipole correction. Its two ends are held, at the distance that PET-MAD's relaxation or else the clean cell gave, unless r²SCAN's stress across it was over 0.3 GPa and so reset that. HSE06, also in our DFT code, ran on the whole cell at r²SCAN's structures. Its value is its difference from r²SCAN on 4×4, added to r²SCAN's. Taking that on 3×3 instead moves the energies and shifts that are given by up to 0.03 eV. For 3 of HSE06's sites our DFT code warned that a state with a gap or unpaired electrons might lie lower, which wasn't pursued. Band edges are the bulk crystal's in the same functional, placed in the cell by the potential at its atoms. For the lower density, only each region's lowest site, and any undistorted rival of a distorted one, were relaxed again by r²SCAN in a wider cell, with spin where they had it and values on 3×3. The meshes leave a change of under about 0.03 eV between the densities unresolved. A site has spin only where a moment is given. Nothing has spin–orbit coupling.", "check_against_measurements": "This method failed its check against measurements: r²SCAN missed 14 segregation and partition energies at silicides and germanides by 0.46 eV (root mean square), against 0.28 eV for guessing zero, though nearly all of those rest on one study each and about half weren't at equilibrium. Its shifts at the lowest site missed 22 measured changes in the effective barrier, mostly at unknown densities of dopant, by 0.26 eV, against 0.29 eV for guessing no change, and had the right sign for only 11 of the 15 that were 0.1 eV or more. No measurement tested the segregation energy from the semiconductor's interior, which site is lowest, the barriers themselves, or any value in HSE06 or at the lower density.", "numerical_checks": "In 24 cases at contacts, r²SCAN single points in VASP came within 0.08 eV of our DFT code's for one segregation energy each and any shift, and a finer k-mesh moved those by up to 0.04 eV. A longer search found no lower site for that energy but for a form of Se in Si that only a dense sheet can take. A slab thinner by a fifth moved four dopants' energies at one contact by up to 0.07 eV from the semiconductor's interior and 0.13 eV from the metal's.", "limits": "This is one ordered interface at 0 K, with one dopant atom in each cell. It has no steps, dislocations, vacancies, clusters or second phases, which can dominate a real sample, and nothing tests whether so much of the dopant would dissolve.", "interface": "Calculated figures here are r²SCAN's, unless another method is named. NiSi₂ (fluorite type, space group Fm-3m, with a = 5.39 Å before straining) is laid with its (111) face on Si(111), and its [1 0 −1] direction along the semiconductor's [1 0 −1]. The semiconductor has r²SCAN's own lattice, and the contact is strained to fit it, by +1.1% both along that direction and across it. That leaves it under a mean tension of 2.3 GPa, which a relaxed film lacks. That stress lowers a dopant's energy inside the contact by about 0.07 eV for each 5 Å³ that it adds, and does the opposite for one that shrinks the crystal. The Si ends in a plane of 4 Si. The next plane has 4 Si, and the one over it 4 Ni. The bonds from the semiconductor to the contact, up to 1.2 times the sum of the covalent radii, are 4 Si–Si of 2.34 Å. In type A the two crystals have the same orientation. Each Ni atom at the interface has seven Si neighbours. The slab has 29 Å of the semiconductor under 14 Å of the contact. The contact's far face is held on the strained crystal's sites, and is bare. Hydrogen closes every bond of the semiconductor's far face. The learned potential PET-MAD searched over where each crystal ends and how the two lie, with single atoms of Ni and Si added or removed, and r²SCAN relaxed 3 of its lowest structures. The lowest of those was taken. Short anneals with that potential then found no lower arrangement of the same atoms. The search may have missed a lower structure, and kept only abrupt ones, so any mixing or further reaction of the two crystals is left out. The structure wasn't compared with a measured one.", "definitions": "The segregation energy is that of the cell with Zr on the lowest site found at the interface, less that with it on the lowest found in one side's interior, both in place of Ni. It is negative where the dopant prefers the interface, which reaches from about 3.1 Å under the boundary to 3.4 Å over it. The boundary is the height at which Si, below, meets NiSi₂. The energies in sites count from that lowest site at the interface. Every cell is neutral and has one dopant, so in an interior too the dopants form a sheet. Its carriers can pass to the other side, 1 to 2 nm away, so that reference isn't a bulk crystal's at a set Fermi level. The shift is the doped cell's barrier for electrons less the clean cell's, from the electrostatic potential at the deep atoms of each side, so that it includes any band bending in the first 1 to 2 nm. The barrier for holes changes by as much the other way. A barrier lies between the Fermi level and a band edge of bulk Si, and is negative where the Fermi level is in that band. Zr was also tried in place of Si or as an interstitial, with DFT only where the potential put that near the lowest. Sites that replace different atoms are compared at the chemical potentials that the crystals Si and NiSi₂ set.", "warnings": ["Some of these results are doubtful; see the notes after them."], "dopant_density_in_1e14_per_cm2": 1.95, "segregation_energy_eV": {"from the interior of NiSi₂": {"r2SCAN": -0.98, "HSE06": -0.66}}, "electron_barrier_shift_eV": {"r2SCAN": -0.34, "HSE06": -0.44}, "lowest_site_at_the_interface": {"relaxed_in": "r2SCAN", "place": "the second atomic layer of NiSi₂", "sort": "in place of Ni", "height_over_the_boundary_A": 1.1, "neighbours": "8 Si at 2.64 to 3.26 Å", "replaces_atom": 88, "moved_off_that_site_A": 0.9}, "barriers_eV": {"r2SCAN": {"clean": {"for electrons": 0.53, "for holes": 0.25}, "doped": {"for electrons": 0.19, "for holes": 0.59}}, "HSE06": {"clean": {"for electrons": 0.71, "for holes": 0.44}, "doped": {"for electrons": 0.27, "for holes": 0.88}}}, "at_a_lower_density_in_r2SCAN": {"dopant_density_in_1e14_per_cm2": 0.49, "segregation_energy_eV": {"from the interior of NiSi₂": -1.11}, "electron_barrier_shift_eV": -0.12, "neighbours_at_the_interface": "10 Si at 2.56 to 3.09 Å"}, "over_all_sorts_of_site_in_r2SCAN": {"lowest_sort": {"at the interface": "as an interstitial", "inside Si": "in place of Si", "inside NiSi₂": "in place of Si"}, "segregation_energy_eV": {"from the interior of Si": -1.86, "from the interior of NiSi₂": 0.16}, "electron_barrier_shift_eV": -0.39}, "sites": [{"relaxed_in": "r2SCAN", "place": "the interior of Si", "sort": "as an interstitial", "height_over_the_boundary_A": -15.3, "neighbours": "10 Si at 2.49 to 2.85 Å", "counts_as_the_interface": false, "energy_eV": {"r2SCAN": 1.12}, "raises_the_upper_ends_levels_against_the_lowers_by_eV": {"r2SCAN": 0.43}}, {"relaxed_in": "r2SCAN", "place": "the interior of Si", "sort": "in place of Si", "height_over_the_boundary_A": -14.9, "neighbours": "7 Si at 2.56 to 3.24 Å", "replaces_atom": 36, "moved_off_that_site_A": 1.0, "counts_as_the_interface": false, "energy_eV": {"r2SCAN": 0.97}, "raises_the_upper_ends_levels_against_the_lowers_by_eV": {"r2SCAN": 0.23}}, {"relaxed_in": "r2SCAN", "place": "the interface", "sort": "as an interstitial", "height_over_the_boundary_A": 0.2, "neighbours": "8 Si at 2.55 to 2.78 Å and 3 Ni at 2.86 Å", "counts_as_the_interface": true, "energy_eV": {"r2SCAN": -0.89, "HSE06": -0.91}, "electron_barrier_shift_eV": {"r2SCAN": -0.39, "HSE06": -0.49}}, {"relaxed_in": "r2SCAN", "place": "the second atomic layer of NiSi₂", "sort": "in place of Ni", "height_over_the_boundary_A": 1.1, "neighbours": "8 Si at 2.64 to 3.26 Å", "replaces_atom": 88, "moved_off_that_site_A": 0.9, "counts_as_the_interface": true, "energy_eV": {"r2SCAN": 0.0, "HSE06": 0.0}, "electron_barrier_shift_eV": {"r2SCAN": -0.34, "HSE06": -0.44}}, {"relaxed_in": "r2SCAN", "place": "the third atomic layer of NiSi₂", "sort": "in place of Si", "height_over_the_boundary_A": 2.6, "neighbours": "4 Ni at 2.42 to 2.57 Å and 6 Si at 2.73 to 2.81 Å", "replaces_atom": 90, "counts_as_the_interface": true, "energy_eV": {"r2SCAN": -0.86}, "electron_barrier_shift_eV": {"r2SCAN": 0.07}}, {"relaxed_in": "r2SCAN", "place": "the interior of NiSi₂", "sort": "in place of Si", "height_over_the_boundary_A": 7.2, "neighbours": "4 Ni at 2.46 to 2.47 Å and 6 Si at 2.75 to 2.79 Å", "replaces_atom": 92, "counts_as_the_interface": false, "energy_eV": {"r2SCAN": -1.05}}, {"relaxed_in": "r2SCAN", "place": "the interior of NiSi₂", "sort": "in place of Ni", "height_over_the_boundary_A": 7.9, "neighbours": "8 Si at 2.56 to 2.62 Å", "replaces_atom": 113, "counts_as_the_interface": false, "energy_eV": {"r2SCAN": 0.98, "HSE06": 0.66}}, {"relaxed_in": "r2SCAN", "place": "the interior of NiSi₂", "sort": "in place of Si", "height_over_the_boundary_A": 8.8, "neighbours": "4 Ni at 2.46 to 2.47 Å and 6 Si at 2.75 to 2.77 Å", "replaces_atom": 115, "counts_as_the_interface": false, "energy_eV": {"r2SCAN": -1.0}}], "change_in_an_electrons_potential_energy": {"about": "In r²SCAN, with the dopant on that lowest site: the median over the other atoms in slices of 4 Å, against the deep atoms of Si.", "height_over_the_boundary_A": [-30, -27, -22, -17, -14, -10, -6, -2, 2, 6, 10, 14], "eV": [0.0, 0.0, 0.0, 0.0, 0.0, -0.01, -0.03, -0.16, 0.28, 0.33, 0.34, 0.34]}, "structures": {"about": "Cartesian positions in Å, both relaxed in r²SCAN. The doped one has the lowest site at the interface, and began from PET-MAD's relaxed structure. Atoms count from 1.", "cell": [[7.6993, 0.0, 0.0], [-3.8496, 6.6678, 0.0], [0.0, 0.0, 59.6805]], "boundary_z": 38.21, "held_atoms": [1, 2, 8, 9, 15, 16, 22, 23, 29, 30, 31, 32, 117, 119, 120, 125, 127, 128, 133, 135, 136, 141, 143, 144], "clean": ["Si -1.917 3.330 7.995", "Si 0.008 4.442 8.755", "Si 0.009 4.441 11.109", "Si 1.934 5.553 11.896", "Si 1.935 5.552 14.252", "Si -3.840 6.664 15.038", "Si -3.839 6.663 17.395", "Si -3.842 6.665 7.995", "Si 1.932 1.108 8.755", "Si 1.934 1.107 11.109", "Si 3.859 2.219 11.896", "Si 3.860 2.219 14.252", "Si -1.915 3.330 15.038", "Si -1.914 3.330 17.395", "Si 1.932 3.331 7.995", "Si 3.857 4.442 8.754", "Si 3.859 4.441 11.109", "Si -1.916 5.553 11.896", "Si -1.915 5.552 14.252", "Si 0.010 6.664 15.038", "Si 0.011 6.664 17.395", "Si 0.008 6.664 7.995", "Si 5.782 1.108 8.755", "Si 5.784 1.107 11.109", "Si 0.009 2.219 11.896", "Si 0.010 2.218 14.252", "Si 1.935 3.330 15.038", "Si 1.936 3.330 17.395", "H -1.917 3.330 6.500", "H -3.842 6.665 6.500", "H 1.932 3.330 6.500", "H 0.008 6.664 6.500", "Si 1.935 1.107 18.181", "Si 1.936 1.107 20.538", "Si 3.861 2.218 21.324", "Si 3.862 2.218 23.681", "Si -1.913 3.329 24.467", "Si -1.912 3.329 26.825", "Si 0.013 4.441 27.611", "Si 0.014 4.440 29.968", "Si 1.938 5.552 30.753", "Si 0.011 4.441 18.181", "Si 0.012 4.441 20.538", "Si 1.936 5.552 21.324", "Si 1.937 5.552 23.681", "Si -3.837 6.663 24.467", "Si -3.837 6.663 26.825", "Si 1.937 1.107 27.610", "Si 1.939 1.106 29.968", "Si 3.863 2.218 30.753", "Si 5.785 1.107 18.181", "Si 5.786 1.107 20.538", "Si 0.011 2.218 21.324", "Si 0.012 2.218 23.681", "Si 1.937 3.329 24.467", "Si 1.938 3.329 26.825", "Si 3.862 4.441 27.610", "Si 3.863 4.440 29.968", "Si -1.912 5.552 30.753", "Si 3.860 4.441 18.181", "Si 3.861 4.441 20.538", "Si -1.914 5.552 21.324", "Si -1.912 5.552 23.681", "Si 0.012 6.663 24.467", "Si 0.013 6.663 26.825", "Si 5.787 1.107 27.610", "Si 5.788 1.106 29.968", "Si 0.013 2.218 30.753", "Si 1.939 5.551 33.111", "Si -3.836 6.663 33.896", "Si -3.832 6.661 36.256", "Si 1.942 1.105 37.035", "Si 1.973 1.087 39.379", "Si 3.864 2.217 33.111", "Si -1.912 3.329 33.896", "Si -1.907 3.327 36.256", "Si 0.017 4.439 37.035", "Si 0.048 4.421 39.379", "Si -1.911 5.551 33.111", "Si 0.013 6.663 33.896", "Si 0.018 6.661 36.256", "Si 5.791 1.105 37.035", "Si 5.822 1.087 39.379", "Si 0.014 2.218 33.111", "Si 1.938 3.329 33.896", "Si 1.943 3.327 36.256", "Si 3.866 4.439 37.035", "Ni -1.877 5.532 40.201", "Si -1.860 5.523 42.435", "Si 1.974 3.309 40.756", "Ni -3.786 6.634 43.185", "Si -3.802 6.644 45.497", "Si 0.060 4.414 43.909", "Ni 0.047 2.198 40.202", "Si 0.064 2.189 42.435", "Si 0.049 6.643 40.756", "Ni -1.861 3.300 43.185", "Si -1.877 3.310 45.497", "Si 1.985 1.080 43.909", "Ni 1.972 5.532 40.202", "Si 1.989 5.523 42.435", "Si -1.876 3.309 40.756", "Ni 0.064 6.634 43.185", "Si 0.048 6.644 45.497", "Si 3.910 4.414 43.909", "Ni 3.897 2.198 40.201", "Si 3.914 2.189 42.435", "Si -3.801 6.642 40.756", "Ni 1.989 3.301 43.185", "Si 1.973 3.310 45.497", "Si 5.835 1.080 43.909", "Si 3.898 4.421 39.379", "Ni 5.818 1.090 46.246", "Si 5.796 1.103 48.575", "Si -1.885 5.537 47.013", "Ni 3.867 2.217 49.332", "Si 3.862 2.220 51.662", "Si -3.835 6.663 50.129", "Ni 1.937 3.331 52.422", "Si 5.787 1.108 53.181", "Ni 3.893 4.424 46.246", "Si 3.871 4.437 48.575", "Si 0.040 2.203 47.013", "Ni 1.942 5.551 49.332", "Si 1.937 5.554 51.662", "Si -1.910 3.330 50.129", "Ni 0.012 6.665 52.422", "Si 3.862 4.442 53.181", "Ni 1.968 1.090 46.246", "Si 1.947 1.103 48.575", "Si 1.964 5.537 47.013", "Ni 0.017 2.217 49.332", "Si 0.013 2.220 51.662", "Si 0.015 6.663 50.129", "Ni -1.912 3.331 52.422", "Si 1.937 1.108 53.181", "Ni 0.044 4.424 46.246", "Si 0.022 4.437 48.575", "Si 3.889 2.203 47.013", "Ni -1.908 5.551 49.332", "Si -1.912 5.554 51.662", "Si 1.940 3.330 50.129", "Ni -3.837 6.665 52.422", "Si 0.012 4.442 53.181"], "doped": ["Si -1.917 3.330 7.890", "Si 0.008 4.442 8.650", "Si 0.013 4.440 11.004", "Si 1.938 5.551 11.790", "Si 1.942 5.550 14.146", "Si -3.832 6.661 14.933", "Si -3.829 6.660 17.290", "Si -3.842 6.665 7.890", "Si 1.932 1.108 8.650", "Si 1.938 1.106 11.004", "Si 3.863 2.218 11.790", "Si 3.867 2.216 14.146", "Si -1.908 3.327 14.933", "Si -1.903 3.326 17.290", "Si 1.932 3.331 7.890", "Si 3.857 4.442 8.649", "Si 3.862 4.440 11.003", "Si -1.912 5.551 11.790", "Si -1.908 5.550 14.147", "Si 0.017 6.661 14.932", "Si 0.021 6.660 17.290", "Si 0.008 6.664 7.890", "Si 5.782 1.108 8.650", "Si 5.787 1.106 11.004", "Si 0.013 2.217 11.790", "Si 0.017 2.216 14.147", "Si 1.942 3.327 14.932", "Si 1.946 3.326 17.288", "H -1.917 3.330 6.395", "H -3.842 6.665 6.395", "H 1.932 3.330 6.395", "H 0.008 6.664 6.395", "Si 1.946 1.104 18.075", "Si 1.950 1.103 20.432", "Si 3.875 2.214 21.219", "Si 3.878 2.212 23.576", "Si -1.896 3.326 24.359", "Si -1.893 3.325 26.715", "Si 0.031 4.433 27.508", "Si 0.034 4.429 29.867", "Si 1.957 5.553 30.638", "Si 0.022 4.437 18.075", "Si 0.026 4.436 20.432", "Si 1.951 5.547 21.219", "Si 1.955 5.545 23.577", "Si -3.818 6.657 24.359", "Si -3.812 6.656 26.716", "Si 1.962 1.098 27.508", "Si 1.969 1.095 29.867", "Si 3.899 2.212 30.641", "Si 5.796 1.104 18.076", "Si 5.800 1.102 20.434", "Si 0.026 2.214 21.219", "Si 0.030 2.213 23.577", "Si 1.955 3.324 24.366", "Si 1.959 3.322 26.725", "Si 3.884 4.437 27.508", "Si 3.888 4.438 29.868", "Si -1.886 5.543 30.666", "Si 3.871 4.437 18.075", "Si 3.875 4.436 20.431", "Si -1.899 5.548 21.215", "Si -1.895 5.546 23.570", "Si 0.029 6.656 24.359", "Si 0.033 6.654 26.715", "Si 5.809 1.100 27.489", "Si 5.813 1.099 29.840", "Si 0.035 2.200 30.639", "Si 1.952 5.556 32.993", "Si -3.822 6.637 33.810", "Si -3.841 6.624 36.181", "Si 1.916 1.119 36.913", "Si 1.743 1.479 39.236", "Si 3.911 2.215 32.996", "Si -1.859 3.311 33.807", "Si -1.830 3.287 36.177", "Si 0.090 4.474 36.918", "Si 0.553 4.421 39.239", "Si -1.881 5.541 33.032", "Si 0.038 6.674 33.808", "Si 0.050 6.706 36.178", "Si 5.828 1.091 37.046", "Si 5.845 1.075 39.410", "Si 0.041 2.186 32.993", "Si 1.966 3.322 33.721", "Si 1.971 3.322 36.062", "Si 3.915 4.363 36.912", "Zr -1.864 5.508 39.311", "Si -1.859 5.521 42.157", "Si 1.996 3.295 40.985", "Ni -3.739 6.660 43.157", "Si -3.787 6.651 45.486", "Si 0.042 4.400 43.928", "Ni -0.049 2.442 40.211", "Si 0.049 2.232 42.465", "Si 0.208 6.436 40.775", "Ni -1.892 3.316 43.161", "Si -1.895 3.324 45.487", "Si 2.019 1.055 43.926", "Ni 2.280 5.494 40.207", "Si 2.046 5.516 42.460", "Si -2.086 3.266 40.783", "Ni 0.081 6.586 43.151", "Si 0.043 6.621 45.482", "Si 3.928 4.443 43.927", "Ni 3.755 1.948 40.216", "Si 3.892 2.152 42.467", "Si -3.683 6.843 40.782", "Ni 1.997 3.298 43.277", "Si 1.968 3.310 45.553", "Si 5.847 1.075 43.895", "Si 3.686 3.976 39.231", "Ni 5.812 1.090 46.218", "Si 5.789 1.104 48.565", "Si -1.884 5.536 47.027", "Ni 3.866 2.221 49.330", "Si 3.862 2.220 51.662", "Si -3.842 6.659 50.132", "Ni 1.937 3.331 52.422", "Si 5.787 1.108 53.181", "Ni 3.887 4.442 46.266", "Si 3.863 4.443 48.588", "Si 0.043 2.188 47.008", "Ni 1.930 5.554 49.330", "Si 1.937 5.554 51.662", "Si -1.910 3.328 50.131", "Ni 0.012 6.665 52.422", "Si 3.862 4.442 53.181", "Ni 1.988 1.083 46.263", "Si 1.945 1.100 48.586", "Si 1.953 5.539 47.010", "Ni 0.013 2.209 49.328", "Si 0.013 2.220 51.662", "Si 0.010 6.666 50.132", "Ni -1.912 3.331 52.422", "Si 1.937 1.108 53.181", "Ni 0.026 4.409 46.264", "Si 0.009 4.436 48.588", "Si 3.899 2.212 47.011", "Ni -1.916 5.551 49.343", "Si -1.912 5.554 51.662", "Si 1.935 3.329 50.127", "Ni -3.837 6.665 52.422", "Si 0.012 4.442 53.181"]}, "notes_on_the_results": {"warnings": ["At the interface r²SCAN puts Zr 0.89 eV lower as an interstitial, so the main values aren't those of its lowest site.", "Inside NiSi₂, r²SCAN puts Zr 2.03 eV lower in place of Si, so the main value from there isn't counted from its lowest site.", "In r²SCAN Zr lies lower inside NiSi₂ than on any site that was found at the interface."]}, "run_times": ["r²SCAN relaxation in our DFT code, 22 runs (144 to 145 atoms): 91 to 383 s each on 16 vCPUs (AMD EPYC).", "search of the dopant's sites with the learned potential PET-MAD (144 atoms): 329 s on 16 vCPUs (AMD EPYC).", "r²SCAN single point in our DFT code, 21 runs (2 to 145 atoms): 3 to 449 s each on 16 vCPUs (AMD EPYC).", "HSE06 single point in our DFT code, 8 runs (144 to 145 atoms): 194 to 393 s each on 32 vCPUs (AMD EPYC).", "HSE06 single point in our DFT code (2 atoms): 7 s on 16 vCPUs (AMD EPYC).", "HSE06 single point in our DFT code (3 atoms): 27 s on 16 vCPUs (AMD EPYC).", "r²SCAN relaxation in our DFT code, 3 runs (576 atoms): 1,111 to 1,421 s each on 60 vCPUs (Intel Xeon).", "r²SCAN single point in our DFT code, 3 runs (576 atoms): 704 to 765 s each on 60 vCPUs (Intel Xeon).", "r²SCAN band edges of a bulk crystal in our DFT code, 2 runs (2 atoms): 5 s each on 16 vCPUs (AMD EPYC).", "HSE06 band edges of a bulk crystal in our DFT code (2 atoms): 7 s on 16 vCPUs (AMD EPYC)."]}